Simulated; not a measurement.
{"formula": "ZrB12", "space_group": "Fm-3m", "property": "lattice thermal conductivity", "of": {"temperature_K": 300}, "method": {"name": "the phonons' Boltzmann equation with three-phonon, four-phonon and isotope scattering but none by electrons, and wave-like tunnelling between branches, on forces from r²SCAN", "program": "The DFT code, phono3py 4.13 and FourPhonon 1.3, with our own scripts for the force constants", "known_error": "In our test on six metals, against the lattice's part in published calculations that have the electrons' scattering, three came within 15% and three were about 2 to 4 times too high, and four carbides and nitrides that we checked for their high values were 4 to 9 times too high."}, "notes": ["The conductivity is a mean over directions, for the perfect lattice as it is at 0 K, whether or not that survives to this temperature.", "The force constants were fitted to the forces in 46 randomly displaced supercells, without the long-range forces of Born charges, which need a gap.", "In r²SCAN the crystal has no gap, or one of under 0.1 eV. Heat that electrons carry, which is most of a good metal's, is left out, and so is their scattering of phonons. In our test, InAs, InSb and black phosphorus, whose calculated gaps are under 0.1 eV, came within 13% of their measured conductivities. Cu, TiC and θ-TaN came within 15% of the lattice's part in published calculations that have that scattering, but W was 4 times as high. Al was about 2 to 3.5 times as high as published even without it.", "The strongest bonds set the cubic forces' share, which says little of a loosely held atom.", "The carriers' medians are weighted by the heat that each mode carries, and that of the free path needn't be the product of the other two. These medians follow whichever modes still carry the heat, so more scattering can raise them.", "Branches are counted from the lowest at each wavevector.", "The phonons' mesh has 729 wavevectors, and a listed mode's share of the heat is that of all its equivalent wavevectors together. The modes nearest Γ also stand for the longer waves that the mesh misses, so their shares, and those of the lowest frequencies, depend on the mesh.", "Tunnelling between branches is in the conductivity, and is left out of the shares of the heat and of the medians. Tunnelling isn't calculated again for any figure in grains, with one isotope or without four-phonon scattering.", "The grains' walls are taken to scatter every phonon.", "The heat capacity and the diffusivity too are the vibrations' alone.", "The supercells' electrons are smeared by 0.2 eV, which weakens any anomaly that comes from the Fermi surface.", "Wavevectors q are in the reciprocal axes of the conventional cell."], "structure": {"cell": {"a": 7.393}, "sites": [["Zr", "4a", 0, 0, 0], ["B", "48i", 0.5, 0.1696, 0.1696]], "relaxed_in": "r²SCAN", "starting_structure": "a measured one from the Crystallography Open Database"}, "values": {"conductivity_W_per_m_K": 12, "isotopically_pure_conductivity_W_per_m_K": 13, "conductivity_in_100_nm_grains_W_per_m_K": 9.5, "lattice_thermal_diffusivity_mm2_per_s": 4.5, "isochoric_heat_capacity_MJ_per_m3_K": 2.72, "heat_carriers": {"median_free_path_nm": 7.2, "median_speed_km_per_s": 6.2, "median_lifetime_ps": 1.3, "percent_of_heat_capacity_that_carries_half_the_heat": 2.6}, "frequency_below_which_heat_is_carried_cm-1": {"50%": 277, "90%": 586}, "percent_of_heat_by_frequency_cm-1": {"0 to 100": 30, "100 to 200": 9, "200 to 300": 17, "300 to 400": 11, "400 to 500": 14, "500 to 600": 10, "600 to 700": 7, "over 700": 3}, "percent_of_heat_by_branch": {"1": 16, "2": 16, "3": 7, "4": 0, "5": 5, "6": 3, "7 to 39": 52}, "modes_that_carry_the_most_heat": [{"branch": 1, "at": "q = (1/9, 1/9, 1/9)", "equivalent_wavevectors": 8, "frequency_cm-1": 60, "speed_km_per_s": 6.2, "lifetime_ps": 26, "percent_of_heat": 7.2}, {"branch": 2, "at": "q = (1/9, 1/9, 1/9)", "equivalent_wavevectors": 8, "frequency_cm-1": 60, "speed_km_per_s": 6.2, "lifetime_ps": 26, "percent_of_heat": 7.2}, {"branch": 3, "at": "q = (1/9, 1/9, 1/9)", "equivalent_wavevectors": 8, "frequency_cm-1": 99, "speed_km_per_s": 8.2, "lifetime_ps": 9.2, "percent_of_heat": 4.3}, {"branch": 1, "at": "q = (2/9, 0, 0)", "equivalent_wavevectors": 6, "frequency_cm-1": 79, "speed_km_per_s": 6.6, "lifetime_ps": 20, "percent_of_heat": 4.3}, {"branch": 2, "at": "q = (2/9, 0, 0)", "equivalent_wavevectors": 6, "frequency_cm-1": 79, "speed_km_per_s": 6.6, "lifetime_ps": 20, "percent_of_heat": 4.3}, {"branch": 3, "at": "q = (2/9, 0, 0)", "equivalent_wavevectors": 6, "frequency_cm-1": 101, "speed_km_per_s": 7.6, "lifetime_ps": 8.0, "percent_of_heat": 2.3}, {"branch": 1, "at": "q = (2/9, 2/9, 0)", "equivalent_wavevectors": 12, "frequency_cm-1": 87, "speed_km_per_s": 5.3, "lifetime_ps": 9.8, "percent_of_heat": 2.3}, {"branch": 2, "at": "q = (1/3, 1/9, 1/9)", "equivalent_wavevectors": 24, "frequency_cm-1": 110, "speed_km_per_s": 4.5, "lifetime_ps": 6.6, "percent_of_heat": 2.0}], "heat_capacity_weighted_anharmonic_linewidth_percent_of_frequency": 2.3, "cubic_forces_at_classical_thermal_displacements_percent_of_harmonic": 14, "four_phonon_percent_of_heat_carrying_phonons_scattering": 6, "tunnelling_percent_of_conductivity": 8}, "ground_state": {"method": "r²SCAN", "program": "dft", "energy_above_hull_meV_per_atom": 17, "magnetic_order": "none"}, "notes_on_the_results": {"notes": ["The conductivity would be 7% higher without four-phonon scattering, and 1% lower in the relaxation-time approximation.", "Our own correction for the longest sound waves, which phono3py's mesh samples poorly, gives 11% of the conductivity.", "A separate calculation of its harmonic spectrum, by frozen waves, found no imaginary mode at its own wavevectors."]}, "run_times": {"this_property": ["Drawing of randomly displaced supercells: 1 s on 4 vCPUs (AMD EPYC).", "r²SCAN single point, 50 runs: from 5 s (39 atoms, 60 k-points) to 29 s (65 atoms, 50 k-points) on 16 vCPUs, summing to 11 min.", "phono3py and FourPhonon, phonon Boltzmann transport with three-phonon scattering and randomly sampled four-phonon processes, after a fit of force constants to given forces (13 atoms, 729 three-phonon q-points): 67 s on 16 vCPUs (AMD EPYC).", "Together these used 3.2 vCPU-hours."]}}